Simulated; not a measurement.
{"formula": "YFeF5", "space_group": "C2/c", "property": "electric field gradients and quadrupole couplings", "method": {"name": "r²SCAN+U (U = 2.5 eV on Fe)", "program": "dft", "known_error": "In our tests on 74 crystals, none a known magnet or with a U, 83 quadrupole couplings lay typically 10% from the measured ones, but small ones can be far off, and in four salts with nearly degenerate d orbitals Fe's Mössbauer splittings were mostly 1.6 to 3 times too large."}, "notes": ["The gradients are for atoms at rest. Vzz is the tensor's principal value of largest size. A site's number counts its element's sites in the structure's order.", "The gradients are those of the magnetic state, whose order, uneven filling of the orbitals or slight distortion can give a site a gradient or an asymmetry that the structure's symmetry forbids. Where it makes a site's atoms differ, the largest is given.", "The remaining notes are on the crystal's structure and ground state.", "In our tests on five chlorides and bromides, the gap in r²SCAN with a U was up to 1.5 eV too narrow. We have tested no fluoride, whose gap may be several eV too narrow.", "r²SCAN+U can choose the wrong magnetic order, or give one to a crystal that really has none."], "caution": "The crystal's structure or ground state is in some doubt; see the notes after the results.", "structure": {"cell": {"a": 9.003, "b": 6.804, "c": 7.532, "beta": 114.16}, "sites": [["Y", "4e", 0, 0.4492, 0.25], ["Fe", "4a", 0, 0, 0], ["F", "4e", 0, 0.1238, 0.25], ["F", "8f", 0.0094, 0.3179, 0.9645], ["F", "8f", 0.2394, 0.0263, 0.6256]], "relaxed_in": "r²SCAN+U (U = 2.5 eV on Fe)", "starting_structure": "a calculated one from the Alexandria database"}, "values": {"sites": {"Y": {"Vzz_1e21_V_per_m2": -4.84, "asymmetry": 0.61}, "Fe": {"Vzz_1e21_V_per_m2": 14.8, "asymmetry": 0.49}, "F1": {"Vzz_1e21_V_per_m2": -4.3, "asymmetry": 0.43, "Vzz_axis": "at 89° to its shortest bond (to Fe)"}, "F2": {"Vzz_1e21_V_per_m2": -3.68, "asymmetry": 0.45, "Vzz_axis": "at 87° to its shortest bond (to Fe)"}, "F3": {"Vzz_1e21_V_per_m2": 6.19, "asymmetry": 0.0, "Vzz_axis": "along its bonds to Fe and Y"}}}, "ground_state": {"method": "r²SCAN+U", "program": "dft", "energy_above_hull_meV_per_atom": 62, "magnetic_order": "antiferromagnetic"}, "notes_on_the_results": {"notes": ["By Löwdin's projections, F1's p orbital along the axis of Vzz holds 1.94 electrons, and the two across it 1.88 each on average; F2's p orbital along the axis of Vzz holds 1.92 electrons, and the two across it 1.87 each on average; F3's p orbital along the axis of Vzz holds 1.84 electrons, and the two across it 1.92 each on average. These counts move charge from anions to cations, so they compare only between sites with like neighbours, and to about 0.03 electron. In our tests an imbalance of under 0.2 electron followed the gradient poorly.", "The remaining notes are on the crystal's structure and ground state.", "The electrons with a U may settle in several states, and this is the lowest that a search found in this cell."]}, "run_times": {"this_property": ["r²SCAN+U single point with electric field gradients (14 atoms, 192 k-points, spin-polarised): 39 s on 16 vCPUs (AMD EPYC).", "r²SCAN+U single point (14 atoms, 192 k-points, spin-polarised): 37 s on 16 vCPUs (AMD EPYC).", "Together these used 20 vCPU-minutes."]}}